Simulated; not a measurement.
{"material": "amorphous SiO₂/largely crystalline HfO₂ with an oxide layer of C, at 3.6×10¹⁴ cations/cm²", "family": "thinner and thicker dipole layers between amorphous silica and largely crystalline hafnia", "design": {"dopant": "C", "codopant": null, "share": 50, "cations": 4}, "added_cations_1e14_per_cm2": {"C": 3.63}, "method": "Learned potentials made this structure. NEP89 quenched the two films, and PET-MAD relaxed them, and then, with every mass set to 25 u, melted the middle of the stack at 5000 K, held it at 3200 K for 4.5 ps, cooled it to 1400 K in 9 ps and then to 100 K, and relaxed it. r²SCAN at 500 eV (PAW, Γ point, dipole correction) then relaxed it for up to 12 steps, towards 0.12 eV/Å. Atoms tagged 0 stayed where the potentials put them, and those tagged 2 moved as one body. The undoped stacks' and crystalline oxides' values were calculated beforehand in the DFT code, with the same PAW files. A threshold shift is the vacuum step of a blank, which is the same stack with a layer of HfO₂, less this stack's. In trials with C alone, at eight cations a cell, no chain of bonds joined the silica to the hafnia in 12 of 16 cells. The shift of such a cell is that of two separate faces with the oxide between them, and not of a bonded gate stack. About half of the carbon was free CO₂. The blank's layer has as many cations as this one. What HSE06 adds to the blank is taken from a blank with eight. No cell was tested for whether bonds still join the silica to the hafnia.", "check_against_measurements": "At this dose the method failed its check. With La, Al and Y, mean shifts from the blank were 0.165 V off, where predicting no shift gives 0.166, though the three came out in the measured order. From the stack with no layer, which wasn't the check's zero, they were 0.05 V off. The measured values were interpolated or scaled from other doses, and the other elements and quantities are unchecked at this one. No measured shift was compared for C.", "limits": "There is no silicon channel, gate metal or fixed charge, and the layer was put at the interface by hand. The potentials have no explicit long-range electrostatics. PET-MAD's energies favour large dipoles more than r²SCAN's do, so it probably exaggerates differences between layers. The slab's free faces can set its gap. The melt's height is fixed by an assumed volume for each oxide, which the added thickness mostly repeats.", "note": "This is one small glass. Its step scatters from glass to glass by 0.6 to 1.2 V, depending on the layer, so only the mean of many is a prediction. A state's shares are as the DFT code divides it among the atoms, and another division would give other shares.", "zero_of_the_shifts": "The blank only adds HfO₂ to HfO₂, which should shift nothing, yet its vacuum step lies 0.21 ± 0.05 V from that of the stack with no layer, for an unknown cause. So the zero of these shifts is unsure by about that much, and those from the blank were mostly more negative than the measured ones.", "r2SCAN": {"vacuum_step_hafnia_less_silica_eV": -1.311, "slab_gap_eV": 4.254, "highest_filled_state_shares": {"O": 0.95, "Si": 0.01, "Hf": 0.04, "C": 0.0}, "lowest_empty_state_shares": {"O": 0.4, "Si": 0.0, "Hf": 0.6, "C": 0.0}, "threshold_shift_V": 0.04, "largest_force_left_eV_per_angstrom": 0.366, "dopants": {"C": {"effective_coordination_number": 2.47, "oxygen_bond_angstrom": 1.222, "share_of_its_oxygens_on_Si": 0.3, "share_of_its_oxygens_on_Hf": 0.4}}, "Si_O_Si_bridges": 43, "oxygens_on_one_Si": 10, "O_O_bonds": 0}, "structure_from_the_learned_potentials": {"cell_angstrom": [10.5, 10.5, 28.0], "elements": "O O Si Si O O O O O Si O O O Si Si Si O O Si O Si O O Si O Si O Si O O O O O O O Si Si O Si O Si Si Si O O O Si Si O Si O O O O Si O O Si O O O O O O Si O O O O O Si O Hf O O O O Hf Hf Hf O O O O O Hf O Hf O Hf O O O O Hf Hf O O Hf O O O Hf Hf Hf O O O O Hf O O Hf O O Hf Hf O O O O O O O O Hf O Hf O O O O Hf O O O Hf Hf O Hf O O Hf O C O C O O O O O C C O O", "tags": "010111000101001111101011001110110110000000100001010000011011101101010011221212221111212121112222121211121222112221121122122111121112122122211212111111111111", "positions_angstrom": [[4.548, 9.423, 6.11], [9.866, 3.435, 9.182], [1.286, 8.733, 8.719], [0.684, 2.593, 9.618], [2.329, 2.088, 13.206], [3.862, 2.084, 10.935], [8.358, 1.677, 8.28], [8.595, 7.397, 7.573], [8.01, 4.345, 7.385], [4.754, 5.588, 9.908], [7.079, 8.586, 5.62], [0.654, 1.479, 10.79], [4.397, 6.359, 8.497], [4.321, 5.8, 7.0], [7.989, 0.124, 18.429], [3.508, 1.336, 12.364], [8.41, 7.996, 10.093], [8.497, 6.389, 12.169], [10.022, 6.427, 12.778], [0.946, 1.65, 8.262], [9.348, 7.153, 8.974], [2.76, 8.645, 8.031], [5.941, 1.462, 9.515], [1.921, 3.437, 13.943], [8.089, 6.135, 5.394], [7.242, 4.876, 6.041], [0.153, 10.138, 12.518], [4.601, 2.415, 9.531], [5.943, 1.764, 17.253], [6.336, 0.711, 5.138], [4.77, 1.155, 13.331], [3.374, 5.737, 10.815], [6.229, 2.314, 7.177], [8.394, 9.195, 17.759], [2.296, 4.591, 12.869], [0.662, 1.818, 6.651], [0.393, 9.435, 6.044], [3.767, 2.085, 8.112], [6.037, 2.273, 5.58], [2.039, 2.406, 6.075], [8.977, 3.139, 7.849], [6.831, 1.205, 8.178], [1.174, 0.035, 11.34], [0.237, 0.528, 5.745], [6.647, 10.227, 7.557], [4.456, 2.57, 5.439], [3.451, 2.866, 6.694], [10.489, 9.396, 13.948], [1.895, 8.942, 5.602], [1.973, 5.024, 11.33], [9.952, 2.892, 6.566], [6.951, 3.549, 5.068], [3.434, 4.455, 6.977], [9.718, 8.455, 5.451], [8.378, 7.651, 5.986], [4.991, 4.004, 9.589], [1.62, 3.82, 10.266], [3.227, 8.516, 6.457], [1.059, 9.927, 15.025], [0.638, 5.979, 11.655], [2.702, 0.006, 11.894], [3.613, 6.975, 6.13], [2.581, 3.674, 15.362], [6.194, 6.181, 10.563], [6.135, 9.835, 6.06], [8.777, 5.737, 9.613], [0.512, 7.299, 8.896], [10.439, 7.801, 13.525], [0.296, 9.447, 7.657], [5.799, 5.492, 6.434], [7.811, 6.54, 10.681], [1.216, 9.459, 10.134], [1.464, 0.069, 21.402], [5.299, 8.824, 20.923], [9.112, 6.883, 18.453], [0.096, 0.073, 22.875], [1.09, 7.08, 19.327], [9.301, 1.819, 22.502], [1.463, 7.069, 21.401], [9.301, 8.818, 22.505], [9.106, 3.971, 15.578], [8.945, 9.831, 14.466], [3.887, 0.146, 19.02], [6.62, 2.825, 15.249], [5.344, 7.072, 22.881], [7.359, 7.306, 17.379], [8.156, 0.069, 22.93], [5.119, 5.318, 18.726], [2.576, 1.819, 21.118], [10.236, 5.266, 18.848], [3.617, 5.442, 17.292], [3.786, 3.399, 18.666], [0.097, 7.072, 22.876], [8.156, 3.57, 22.929], [4.048, 8.818, 22.506], [6.713, 7.07, 21.407], [0.244, 3.344, 14.199], [0.049, 5.325, 20.918], [2.036, 10.391, 16.799], [7.824, 1.82, 21.119], [0.807, 8.527, 17.213], [6.635, 5.317, 17.215], [7.374, 3.276, 17.055], [1.464, 3.57, 21.401], [4.763, 8.84, 18.793], [8.155, 7.068, 22.932], [5.344, 0.071, 22.88], [7.825, 5.32, 21.118], [3.684, 0.791, 16.066], [4.917, 1.788, 18.906], [7.827, 8.819, 21.119], [5.345, 3.571, 22.881], [4.048, 5.319, 22.507], [2.386, 6.958, 15.258], [1.096, 3.55, 19.259], [4.049, 1.818, 22.508], [5.499, 1.182, 15.226], [6.415, 7.005, 19.247], [0.049, 8.824, 20.918], [5.298, 5.324, 20.924], [3.267, 8.813, 17.31], [0.096, 3.571, 22.874], [2.903, 3.57, 22.929], [9.194, 0.154, 19.518], [1.205, 1.902, 17.203], [10.355, 1.849, 18.742], [6.36, 3.559, 19.169], [6.713, 0.068, 21.408], [6.555, 0.092, 19.215], [6.862, 10.098, 15.122], [5.869, 8.527, 17.229], [2.904, 0.069, 22.93], [2.34, 7.063, 17.678], [0.049, 1.824, 20.916], [2.577, 8.82, 21.115], [1.062, 0.01, 18.924], [9.3, 5.319, 22.503], [6.712, 3.57, 21.407], [5.297, 1.825, 20.923], [2.292, 3.755, 17.338], [5.326, 9.216, 10.715], [2.903, 7.069, 22.928], [10.227, 8.789, 18.81], [2.576, 5.32, 21.117], [7.864, 9.309, 15.01], [8.479, 1.428, 17.564], [3.257, 7.1, 14.493], [7.079, 10.051, 11.979], [3.818, 7.065, 19.138], [1.013, 5.352, 17.305], [9.143, 3.688, 18.35], [9.892, 5.408, 14.092], [9.876, 4.224, 14.659], [6.203, 9.644, 11.34], [4.099, 7.252, 13.73], [7.861, 8.099, 15.385]]}, "structure_after_r2SCAN": {"cell_angstrom": [10.5, 10.5, 28.0], "elements": "O O Si Si O O O O O Si O O O Si Si Si O O Si O Si O O Si O Si O Si O O O O O O O Si Si O Si O Si Si Si O O O Si Si O Si O O O O Si O O Si O O O O O O Si O O O O O Si O Hf O O O O Hf Hf Hf O O O O O Hf O Hf O Hf O O O O Hf Hf O O Hf O O O Hf Hf Hf O O O O Hf O O Hf O O Hf Hf O O O O O O O O Hf O Hf O O O O Hf O O O Hf Hf O Hf O O Hf O C O C O O O O O C C O O", "tags": "010111000101001111101011001110110110000000100001010000011011101101010011221212221111212121112222121211121222112221121122122111121112122122211212111111111111", "positions_angstrom": [[4.548, 9.423, 6.11], [9.864, 3.417, 9.187], [1.286, 8.733, 8.719], [0.703, 2.593, 9.582], [2.375, 1.774, 13.011], [3.892, 2.112, 10.876], [8.358, 1.677, 8.28], [8.595, 7.397, 7.573], [8.01, 4.345, 7.385], [4.827, 5.572, 9.876], [7.079, 8.586, 5.62], [0.714, 1.516, 10.786], [4.397, 6.359, 8.497], [4.321, 5.8, 7.0], [8.2, -0.338, 17.924], [3.605, 1.138, 12.156], [8.454, 7.955, 10.127], [8.607, 6.249, 12.124], [10.163, 6.304, 12.645], [0.946, 1.65, 8.262], [9.363, 7.148, 8.964], [2.76, 8.645, 8.031], [5.954, 1.453, 9.51], [2.014, 3.163, 13.679], [8.089, 6.135, 5.394], [7.242, 4.876, 6.041], [0.286, 10.129, 12.491], [4.637, 2.428, 9.488], [6.356, 1.225, 16.862], [6.336, 0.711, 5.138], [4.876, 0.856, 13.07], [3.461, 5.7, 10.787], [6.229, 2.314, 7.177], [8.577, 8.722, 17.264], [2.355, 4.333, 12.639], [0.662, 1.818, 6.651], [0.393, 9.435, 6.044], [3.767, 2.085, 8.112], [6.037, 2.273, 5.58], [2.039, 2.406, 6.075], [8.977, 3.139, 7.849], [6.831, 1.205, 8.178], [1.226, 0.042, 11.267], [0.237, 0.528, 5.745], [6.647, 10.227, 7.557], [4.456, 2.57, 5.439], [3.451, 2.866, 6.694], [10.736, 9.234, 13.832], [1.895, 8.942, 5.602], [2.059, 4.938, 11.172], [9.952, 2.892, 6.566], [6.951, 3.549, 5.068], [3.434, 4.455, 6.977], [9.718, 8.455, 5.451], [8.378, 7.651, 5.986], [5.066, 4.001, 9.519], [1.726, 3.809, 10.04], [3.227, 8.516, 6.457], [1.408, 9.682, 14.817], [0.738, 5.876, 11.488], [2.821, -0.145, 11.566], [3.613, 6.975, 6.13], [2.823, 3.337, 15.013], [6.256, 6.142, 10.541], [6.135, 9.835, 6.06], [8.809, 5.711, 9.557], [0.512, 7.299, 8.896], [10.645, 7.678, 13.324], [0.296, 9.447, 7.657], [5.799, 5.492, 6.434], [7.87, 6.478, 10.669], [1.076, 9.464, 10.092], [1.648, -0.417, 20.89], [5.482, 8.338, 20.411], [9.307, 6.416, 17.93], [0.279, -0.413, 22.363], [1.274, 6.587, 18.824], [9.485, 1.333, 21.99], [1.647, 6.583, 20.889], [9.485, 8.332, 21.993], [9.152, 3.818, 15.246], [9.227, 9.588, 14.475], [4.046, -0.385, 18.518], [6.785, 2.483, 14.858], [5.528, 6.586, 22.369], [7.561, 6.837, 16.837], [8.339, -0.417, 22.418], [5.321, 4.851, 18.239], [2.76, 1.333, 20.606], [10.45, 4.819, 18.348], [3.837, 4.975, 16.844], [4.04, 2.93, 18.24], [0.28, 6.586, 22.363], [8.339, 3.084, 22.417], [4.232, 8.332, 21.994], [6.896, 6.584, 20.895], [0.359, 3.117, 14.012], [0.232, 4.839, 20.406], [2.369, 9.998, 16.599], [8.008, 1.334, 20.607], [1.041, 8.076, 16.778], [6.817, 4.876, 16.749], [7.608, 2.869, 16.678], [1.647, 3.084, 20.889], [5.003, 8.322, 18.298], [8.339, 6.582, 22.42], [5.528, -0.415, 22.368], [8.008, 4.834, 20.606], [3.988, 0.634, 15.989], [5.098, 1.254, 18.357], [8.01, 8.333, 20.607], [5.528, 3.085, 22.369], [4.232, 4.833, 21.995], [2.718, 6.536, 14.747], [1.297, 3.108, 18.781], [4.232, 1.332, 21.996], [5.73, 0.85, 14.895], [6.602, 6.576, 18.733], [0.233, 8.338, 20.406], [5.482, 4.838, 20.412], [3.534, 8.307, 16.787], [0.279, 3.085, 22.361], [3.087, 3.084, 22.417], [9.397, -0.344, 19.027], [1.416, 1.466, 16.8], [10.537, 1.382, 18.272], [6.588, 3.091, 18.658], [6.897, -0.418, 20.896], [6.763, -0.417, 18.72], [7.036, 9.713, 14.658], [6.074, 8.041, 16.697], [3.087, -0.417, 22.418], [2.55, 6.594, 17.189], [0.232, 1.338, 20.404], [2.761, 8.334, 20.603], [1.293, -0.454, 18.503], [9.484, 4.833, 21.991], [6.896, 3.084, 20.895], [5.481, 1.339, 20.411], [2.522, 3.274, 16.951], [5.912, 9.29, 10.977], [3.086, 6.583, 22.416], [10.396, 8.286, 18.318], [2.76, 4.834, 20.605], [8.079, 8.974, 14.672], [8.774, 0.958, 17.085], [3.734, 6.67, 14.174], [7.686, 10.547, 11.802], [4.002, 6.592, 18.666], [1.232, 4.884, 16.818], [9.354, 3.222, 17.909], [10.198, 5.252, 13.932], [10.028, 4.043, 14.416], [6.798, 9.925, 11.385], [4.721, 6.811, 13.594], [8.053, 7.724, 14.881]]}, "run_times": ["melt and quench of 2 cells with the learned potential PET-MAD, 64 runs (156 atoms): 2,138 to 4,787 s each on 4 vCPUs (AMD EPYC, Intel Xeon).", "r²SCAN relaxation, 121 runs (156 atoms): 128 to 679 s each on 16 vCPUs (AMD EPYC, Intel Xeon).", "HSE06 single point, 3 runs (156 atoms): 426 to 552 s each on 16 vCPUs (AMD EPYC)."]}